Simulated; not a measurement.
{"formula": "Cs2Pu3RuO12", "space_group": "P-1", "property": "magnetic ground state among collinear orders", "method": {"name": "r²SCAN+U (U = 1 eV on Pu)", "program": "dft", "known_error": "Our tests don't give its error for the magnetic order of a compound of Np or Pu, and it can choose the wrong order, or give one to a crystal that really has none."}, "notes": ["The moments are spins alone, and a site's is that within a sphere whose radius is about 0.4 of its atom's shortest bond. That holds only a third to three quarters of a 4d or 5d ion's spin.", "A label such as Pu3 counts that element's sites, in the structure's order.", "The values with spin–orbit coupling rest on a further run, with no atom moved and the spins started along c. All the others leave it out. A small change in an actinide's spin doesn't show that the coupling matters little.", "The moments on plutonium are the spins alone, without the orbital moment, which opposes the spin and is usually as large or larger. The real moments on plutonium, and their order, may be quite different, or they may vanish.", "The magnetic orders were compared without spin–orbit coupling, which is strong on Ru, and can change which is lowest.", "With a U, an order of the f orbitals can distort a crystal far more than it really does."], "caution": "Some of these results are doubtful; see the notes after them.", "structure": {"cell": {"a": 7.563, "b": 7.582, "c": 7.594, "alpha": 62.07, "beta": 62.43, "gamma": 62.6}, "sites": [["Cs", "2i", 0.1485, 0.6204, 0.6238], ["Pu", "1a", 0, 0, 0], ["Pu", "1e", 0.5, 0.5, 0], ["Pu", "1f", 0.5, 0, 0.5], ["Ru", "1d", 0.5, 0, 0], ["O", "2i", 0.1484, 0.068, 0.7089], ["O", "2i", 0.2037, 0.0622, 0.0529], ["O", "2i", 0.2076, 0.653, 0.0609], ["O", "2i", 0.4359, 0.9393, 0.2928], ["O", "2i", 0.4425, 0.2944, 0.9429], ["O", "2i", 0.4423, 0.3027, 0.3414]], "relaxed_in": "r²SCAN+U (U = 1 eV on Pu)", "starting_structure": "a calculated one from the Alexandria database"}, "values": {"magnetic_order": "ferromagnetic", "kind_of_order_is_decided_in_this_method": true, "net_moment_μB_per_formula_unit": 10.0, "magnetisation_T": 0.36, "site_moments_μB": {"Pu3": 2.77, "Pu1": 2.05, "Pu2": 2.08, "Ru": 1.43, "O4": 0.09, "O2": -0.05, "O1": -0.13, "O3": -0.12, "O6": -0.13}, "with_spin_orbit": {"sizes_of_spin_moments_μB": {"Pu": {"from": 1.88, "to": 2.57}, "Ru": 1.44}, "net_spin_moment_μB_per_formula_unit": 9.59}, "without_it_on_the_same_k_points": {"sizes_of_spin_moments_μB": {"Pu": {"from": 2.05, "to": 2.77}, "Ru": 1.43}, "net_spin_moment_μB_per_formula_unit": 10.0}, "list_of_orders": [{"order": "parallel spins", "energy_meV_per_magnetic_atom": 0}, {"order": "spins opposed in none of the Pu1–Ru pairs at 3.78 Å, half of the Pu3–Ru pairs at 3.80 Å, half of the Pu2–Pu3 pairs at 3.91 Å and half of the Pu1–Pu3 pairs at 3.93 Å", "energy_meV_per_magnetic_atom": 9.0}, {"order": "spins opposed in half of the Pu1–Ru pairs at 3.78 Å, none of the Pu3–Ru pairs at 3.80 Å, none of the Pu2–Pu3 pairs at 3.91 Å and half of the Pu1–Pu3 pairs at 3.93 Å", "energy_meV_per_magnetic_atom": 13.7}]}, "ground_state": {"method": "r²SCAN+U", "program": "dft", "energy_above_hull_meV_per_atom": 100}, "notes_on_the_results": {"notes": ["By their coarse meshes of k-points, the list's energies can be several meV off.", "The crystal's relaxation began in space group R-3m with 18 atoms in the primitive cell, and didn't keep that symmetry.", "The pairs that O bridges at over 140° are Pu–O–Ru at 3.79 Å (141 to 144°).", "This is the lowest state found from 34 collinear starts. The list's distances and energies, per Pu or Ru atom, are from rougher runs with fewer k-points, on the structure relaxed from parallel spins. With the two compared states relaxed and with the full k-points, the best other state lies 6.4 meV per Pu or Ru atom higher. The list leaves out further states, from +16.2 up.", "The electrons with a U may settle in several states, and this is the lowest that a search found in this cell. The orbitals with a U have less symmetry than the starting structure, and the atoms were free to follow.", "The crystal has moments on Ru, which has no U, and in our tests on such compounds the gap in r²SCAN+U was typically a third of HSE06's."]}}